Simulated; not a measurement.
{"formula": "ScZrIrPd", "space_group": "F-43m", "property": "Bader charges", "method": {"name": "r²SCAN, with Bader's analysis of the density", "program": "our DFT code", "known_error": "In our tests on over 100 crystals, our DFT code's and VASP's mean charges of an element differed by 0.01 e in the median, and by about 0.3 e at most, in perchlorates, where our DFT code's match a calculation with all the electrons."}, "notes": ["A Bader charge is not an oxidation state: in a salt it's usually smaller, and in an alloy it also counts how the atoms share the space.", "Our own script averages the atoms' charges, and gives any maximum of the density on a bond between two like atoms of a non-metal or metalloid to those atoms.", "Electrons between the atoms, as in an electride, count as an atom's unless the density has a maximum there.", "The values leave out spin–orbit coupling."], "structure": {"cell": {"a": 6.568}, "sites": [["Sc", "4a", 0, 0, 0], ["Zr", "4b", 0.5, 0.5, 0.5], ["Ir", "4c", 0.25, 0.25, 0.25], ["Pd", "4d", 0.75, 0.75, 0.75]], "relaxed_in": "r²SCAN", "starting_structure": "a calculated one from the Alexandria database"}, "values": {"mean_charges_e": {"Sc": 1.62, "Zr": 1.68, "Ir": -2.1, "Pd": -1.19}, "mean_basin_volumes_Å3": {"Sc": 10.2, "Zr": 13.4, "Ir": 26.4, "Pd": 20.9}}, "ground_state": {"method": "r²SCAN", "program": "our DFT code", "energy_above_hull_meV_per_atom": 34, "magnetic_order": "none"}, "run_times": {"this_property": ["Our DFT code, r²SCAN single point with Bader charges (4 atoms, 14×14×14 k-mesh): 12 s on 4 vCPUs (AMD EPYC)."]}}